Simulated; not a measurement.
{"formula": "RbCo2Se3", "space_group": "Cmcm", "property": "electric field gradients and quadrupole couplings", "method": {"name": "r²SCAN", "program": "dft", "known_error": "In our tests on 74 crystals, none a known magnet or with a U, 83 quadrupole couplings lay typically 10% from the measured ones, but small ones can be far off, and in four salts with nearly degenerate d orbitals Fe's Mössbauer splittings were mostly 1.6 to 3 times too large."}, "notes": ["The gradients are for atoms at rest. Vzz is the tensor's principal value of largest size. A coupling is the size of eQVzz/h, for the isotope's tabulated quadrupole moment Q (Stone, IAEA, INDC(NDS)-0833, 2021). A site's number counts its element's sites in the structure's order.", "The gradients are those of the magnetic state, whose order, uneven filling of the orbitals or slight distortion can give a site a gradient or an asymmetry that the structure's symmetry forbids. Where it makes a site's atoms differ, the largest is given. An NQR line leaves out the hyperfine field of that order, which would split it.", "The remaining notes are on the crystal's structure and ground state.", "r²SCAN can give a metal moments that are too large, or that the real one lacks, and can choose the wrong order."], "caution": "Some of these results are doubtful; see the notes after them.", "values": {"sites": {"Rb": {"Vzz_1e21_V_per_m2": 1.61, "asymmetry": 0.21, "isotope": "87Rb", "quadrupole_coupling_size_MHz": 5.19, "highest_NQR_line_MHz": 2.61}, "Co": {"Vzz_1e21_V_per_m2": -3.33, "asymmetry": 0.73, "Vzz_axis": "at 68° to its shortest bond (to Se)", "isotope": "59Co", "quadrupole_coupling_size_MHz": 33.8, "highest_NQR_line_MHz": 6.84}, "Se1": {"Vzz_1e21_V_per_m2": -9.51, "asymmetry": 0.51}, "Se2": {"Vzz_1e21_V_per_m2": -4.61, "asymmetry": 0.42}}}, "structure": {"cell": {"a": 9.618, "b": 11.988, "c": 5.44}, "sites": [["Rb", "4c", 0, 0.1687, 0.25], ["Co", "8e", 0.3555, 0, 0], ["Se", "4c", 0, 0.6147, 0.25], ["Se", "8g", 0.2258, 0.8835, 0.25]], "relaxed_in": "r²SCAN", "starting_structure": "a calculated one from the Open Quantum Materials Database"}, "ground_state": {"method": "r²SCAN", "program": "dft", "energy_above_hull_meV_per_atom": 32, "magnetic_order": "antiferromagnetic"}, "notes_on_the_results": {"notes": ["By Löwdin's projections, Co's d orbitals hold 7.61 electrons, and dxy + dx²−y² − (dxz + dyz)/2 − dz² is −0.20, with z along the axis of Vzz. These counts move charge from anions to cations, so they compare only between sites with like neighbours, and to about 0.03 electron. A positive imbalance makes Vzz more positive, but uneven p orbitals, which aren't counted, often outweigh it.", "At Rb, Se1 and Se2, a coarser mesh of k-points may change the gradient by up to a quarter, or by 0.04 × 10²¹ V/m² where it is small.", "The remaining notes are on the crystal's structure and ground state.", "The ground state's bands, in r²SCAN, touch or overlap only slightly, and that functional can close a real gap."]}, "run_times": {"this_property": ["r²SCAN single point with electric field gradients, 2 runs (12 atoms, spin-polarised): 1.9 min (288 k-points) and 5.5 min (588 k-points) on 16 vCPUs (Intel Xeon).", "r²SCAN single point (12 atoms, 360 k-points, spin-polarised): 3.8 min on 16 vCPUs (Intel Xeon).", "Together these used 3.0 vCPU-hours."]}}